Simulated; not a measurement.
{"formula": "Cs3HClF", "space_group": "P2_1/m", "property": "Bader charges", "method": {"name": "r²SCAN+rVV10, with Bader's analysis of the density", "program": "our DFT code", "known_error": "In our tests on over 100 crystals, our DFT code's and VASP's mean charges of an element differed by 0.01 e in the median, and by about 0.3 e at most, in perchlorates, where our DFT code's match a calculation with all the electrons."}, "notes": ["Sites are numbered by element in the order of the structure's list, and are given only where an element's atoms differ by 0.05 e or more.", "A Bader charge is not an oxidation state: in a salt it's usually smaller, and in an alloy it also counts how the atoms share the space.", "Our own script averages the atoms' charges, and gives any maximum of the density on a bond between two like atoms of a non-metal or metalloid to those atoms.", "The remaining notes are on the crystal's structure and ground state.", "The gap in r²SCAN+rVV10 is typically 20 to 30% too narrow, by our tests."], "values": {"mean_charges_e": {"Cs": 0.83, "H": -0.75, "Cl": -0.86, "F": -0.88}, "charges_of_unlike_sites_e": {"Cs1": 0.8, "Cs2": 0.87, "Cs3": 0.82}, "mean_basin_volumes_Å3": {"Cs": 38.6, "H": 20.0, "Cl": 40.0, "F": 17.5}}, "structure": {"cell": {"a": 8.378, "b": 4.87, "c": 10.308, "beta": 109.96}, "sites": [["Cs", "2e", 0.0069, 0.25, 0.3116], ["Cs", "2e", 0.2883, 0.25, 0.9777], ["Cs", "2e", 0.585, 0.25, 0.3759], ["H", "2e", 0.1835, 0.25, 0.6153], ["Cl", "2e", 0.7402, 0.25, 0.7612], ["F", "2e", 0.6471, 0.25, 0.1302]], "relaxed_in": "r²SCAN+rVV10", "starting_structure": "a calculated one from the Alexandria database"}, "ground_state": {"method": "r²SCAN+rVV10", "program": "our DFT code", "energy_above_hull_meV_per_atom": 58, "magnetic_order": "none"}, "notes_on_the_results": {"notes": ["The basins leave out 2% of the cell, where the density is under 0.001 electrons per bohr³."]}, "run_times": {"this_property": ["Our DFT code, r²SCAN+rVV10 single point with Bader charges (12 atoms, 96 k-points): 21 s on 16 vCPUs (Intel Xeon)."]}}